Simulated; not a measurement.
{"series": "the step Si–Si + H₂O → Si–OH + H–Si, at the O vacancy of amorphous SiO₂ in a stack of amorphous SiO₂ on monolayer MoS₂, by its depth at interface 1, monolayer MoS₂ under amorphous SiO₂", "what_changes": "its depth, and with it the local bonds and strain, which differ from site to site", "about": "These values are gathered from the members' own records, and the series may have further members that aren't given here. A pair of members is compared in the methods that have both. The methods disagree on it if two put it in opposite orders, each by more than any stated margin, and it's otherwise too close to tell if one is within that margin. Signs are counted likewise. A percentage is null where the mean size is within the margin. Agreement between methods doesn't show that they're right.", "quantities": [{"quantity": "the barrier from the start, in eV", "methods_and_checks": ["Plane-wave PAW DFT, with waves that fade out about a cutoff of 510 eV and end at 561, the one k-point (¼, ¼, ¼) and 0.01 eV of Gaussian smearing. A learned potential proposed each route, and r²SCAN and HSE06 each relaxed its ends and its elastic band, unless a member's note says otherwise. The other hybrids are single points on HSE06's path, and the other functionals on r²SCAN's. Each member has its own lowest route, so the partner atoms can differ, as well as what the series changes. A route has a start and an end. Each is this route's own local minimum, with the reactants or the products side by side, and their lowest form can lie well under it. A site alone was relaxed once from the clean stack's structure, with no search for lower forms. In this stack r²SCAN has rVV10 and HSE06 has D3(BJ), and the others have no dispersion. Against 10 measured activation energies of H₂'s reaction with dangling bonds and of the H's loss, with zero-point terms, HSE06 was 0.35 eV off on average (16% of their size). That missed our marks, but beat predicting no change between like cases. The others' mean misses were: HISS 0.36 eV (17%), r²SCAN 0.39 eV (18%). At the Si and Ge of a channel, its barriers counted from H₂ in the gas were on average 0.33 eV too low (21%), and its energies to free an H atom 0.48 eV too high (18%). Some of the measured barriers count from H₂ dissolved in the oxide, which could move that first error by 0.1 eV (6%) either way. Those are all in Si, SiGe, SiC or SiO₂, and no other material's, passivant's or step's energy was checked."], "members": [{"member": "at a depth of 2.5 Å (O149, which was bonded to four O)", "note": "In r²SCAN another route's start, with the reactants placed otherwise, lies 0.22 eV under this one's, so the barrier from there is that much higher.", "HSE06": 1.05, "HISS": 1.14, "r²SCAN": 1.03, "RPBE": 1.09}, {"member": "at a depth of 3.2 Å (O106, which was bonded to four O)", "note": "In HSE06 and r²SCAN the program warned that an end may lie above its minimum, which would make the barrier from it too low. In HSE06 and r²SCAN an atom over 5 Å away moves by over 0.4 Å between the ends, so the energies may include a change in the stack itself. In r²SCAN another route's start, with the reactants placed otherwise, lies 0.09 eV under this one's, so the barrier from there is that much higher.", "HSE06": 1.07, "HISS": 1.21, "r²SCAN": 1.04, "RPBE": 1.18}, {"member": "at a depth of 4.5 Å (O130, which was bonded to four O)", "note": "In HSE06 and r²SCAN an atom over 5 Å away moves by over 0.4 Å between the ends, so the energies may include a change in the stack itself. In r²SCAN another route's start, with the reactants placed otherwise, lies 0.06 eV under this one's, so the barrier from there is that much higher. In r²SCAN another route's end, with the products placed otherwise, lies 0.06 eV under this one's, so the barrier from there is that much higher.", "HSE06": 2.23, "HISS": 2.39, "r²SCAN": 2.06, "RPBE": 2.33}, {"member": "at a depth of 8.0 Å (O97, which was bonded to four O)", "note": "In HSE06 and r²SCAN an atom over 5 Å away moves by over 0.4 Å between the ends, so the energies may include a change in the stack itself.", "HSE06": 0.92, "HISS": 1.0, "r²SCAN": 0.9, "RPBE": 0.48}], "agreement": {"margin": 0.05, "all methods": {"on_each_member's_sign": {"agree": 4, "disagree": 0}, "on_each_pair's_order": {"agree": 5, "disagree": 0, "too_close_to_tell": 1}}, "HISS against HSE06": {"on_each_member's_sign": {"agree": 4, "disagree": 0}, "on_each_pair's_order": {"agree": 5, "disagree": 0, "too_close_to_tell": 1}, "mean_difference": 0.117, "mean_absolute_difference_as_percent_of_the_mean_size": 8.9, "mean_absolute_difference_in_changes_between_members_as_percent_of_their_mean_size": 7.3}, "r²SCAN against HSE06": {"on_each_member's_sign": {"agree": 4, "disagree": 0}, "on_each_pair's_order": {"agree": 5, "disagree": 0, "too_close_to_tell": 1}, "mean_difference": -0.06, "mean_absolute_difference_as_percent_of_the_mean_size": 4.6, "mean_absolute_difference_in_changes_between_members_as_percent_of_their_mean_size": 11.6}, "RPBE against HSE06": {"on_each_member's_sign": {"agree": 4, "disagree": 0}, "on_each_pair's_order": {"agree": 5, "disagree": 0, "too_close_to_tell": 1}, "mean_difference": -0.0475, "mean_absolute_difference_as_percent_of_the_mean_size": 13.1, "mean_absolute_difference_in_changes_between_members_as_percent_of_their_mean_size": 43.3}}}, {"quantity": "the reverse barrier, in eV", "methods_and_checks": ["Plane-wave PAW DFT, with waves that fade out about a cutoff of 510 eV and end at 561, the one k-point (¼, ¼, ¼) and 0.01 eV of Gaussian smearing. A learned potential proposed each route, and r²SCAN and HSE06 each relaxed its ends and its elastic band, unless a member's note says otherwise. The other hybrids are single points on HSE06's path, and the other functionals on r²SCAN's. Each member has its own lowest route, so the partner atoms can differ, as well as what the series changes. A route has a start and an end. Each is this route's own local minimum, with the reactants or the products side by side, and their lowest form can lie well under it. A site alone was relaxed once from the clean stack's structure, with no search for lower forms. In this stack r²SCAN has rVV10 and HSE06 has D3(BJ), and the others have no dispersion. Against 10 measured activation energies of H₂'s reaction with dangling bonds and of the H's loss, with zero-point terms, HSE06 was 0.35 eV off on average (16% of their size). That missed our marks, but beat predicting no change between like cases. The others' mean misses were: HISS 0.36 eV (17%), r²SCAN 0.39 eV (18%). At the Si and Ge of a channel, its barriers counted from H₂ in the gas were on average 0.33 eV too low (21%), and its energies to free an H atom 0.48 eV too high (18%). Some of the measured barriers count from H₂ dissolved in the oxide, which could move that first error by 0.1 eV (6%) either way. Those are all in Si, SiGe, SiC or SiO₂, and no other material's, passivant's or step's energy was checked."], "members": [{"member": "at a depth of 2.5 Å (O149, which was bonded to four O)", "note": "In r²SCAN another route's start, with the reactants placed otherwise, lies 0.22 eV under this one's, so the barrier from there is that much higher.", "HSE06": 3.31, "HISS": 3.58, "r²SCAN": 3.36, "RPBE": 3.06}, {"member": "at a depth of 3.2 Å (O106, which was bonded to four O)", "note": "In HSE06 and r²SCAN the program warned that an end may lie above its minimum, which would make the barrier from it too low. In HSE06 and r²SCAN an atom over 5 Å away moves by over 0.4 Å between the ends, so the energies may include a change in the stack itself. In r²SCAN another route's start, with the reactants placed otherwise, lies 0.09 eV under this one's, so the barrier from there is that much higher.", "HSE06": 2.43, "HISS": 2.64, "r²SCAN": 2.45, "RPBE": 2.33}, {"member": "at a depth of 4.5 Å (O130, which was bonded to four O)", "note": "In HSE06 and r²SCAN an atom over 5 Å away moves by over 0.4 Å between the ends, so the energies may include a change in the stack itself. In r²SCAN another route's start, with the reactants placed otherwise, lies 0.06 eV under this one's, so the barrier from there is that much higher. In r²SCAN another route's end, with the products placed otherwise, lies 0.06 eV under this one's, so the barrier from there is that much higher.", "HSE06": 2.76, "HISS": 3.13, "r²SCAN": 2.74, "RPBE": 2.68}, {"member": "at a depth of 8.0 Å (O97, which was bonded to four O)", "note": "In HSE06 and r²SCAN an atom over 5 Å away moves by over 0.4 Å between the ends, so the energies may include a change in the stack itself.", "HSE06": 2.96, "HISS": 3.32, "r²SCAN": 2.99, "RPBE": 2.83}], "agreement": {"margin": 0.05, "all methods": {"on_each_member's_sign": {"agree": 4, "disagree": 0}, "on_each_pair's_order": {"agree": 6, "disagree": 0}}, "HISS against HSE06": {"on_each_member's_sign": {"agree": 4, "disagree": 0}, "on_each_pair's_order": {"agree": 6, "disagree": 0}, "mean_difference": 0.302, "mean_absolute_difference_as_percent_of_the_mean_size": 10.6, "mean_absolute_difference_in_changes_between_members_as_percent_of_their_mean_size": 20.1}, "r²SCAN against HSE06": {"on_each_member's_sign": {"agree": 4, "disagree": 0}, "on_each_pair's_order": {"agree": 6, "disagree": 0}, "mean_difference": 0.02, "mean_absolute_difference_as_percent_of_the_mean_size": 1.0, "mean_absolute_difference_in_changes_between_members_as_percent_of_their_mean_size": 7.7}, "RPBE against HSE06": {"on_each_member's_sign": {"agree": 4, "disagree": 0}, "on_each_pair's_order": {"agree": 6, "disagree": 0}, "mean_difference": -0.14, "mean_absolute_difference_as_percent_of_the_mean_size": 4.9, "mean_absolute_difference_in_changes_between_members_as_percent_of_their_mean_size": 19.0}}}, {"quantity": "the reaction energy, in eV", "methods_and_checks": ["Plane-wave PAW DFT, with waves that fade out about a cutoff of 510 eV and end at 561, the one k-point (¼, ¼, ¼) and 0.01 eV of Gaussian smearing. A learned potential proposed each route, and r²SCAN and HSE06 each relaxed its ends and its elastic band, unless a member's note says otherwise. The other hybrids are single points on HSE06's path, and the other functionals on r²SCAN's. Each member has its own lowest route, so the partner atoms can differ, as well as what the series changes. A route has a start and an end. Each is this route's own local minimum, with the reactants or the products side by side, and their lowest form can lie well under it. A site alone was relaxed once from the clean stack's structure, with no search for lower forms. In this stack r²SCAN has rVV10 and HSE06 has D3(BJ), and the others have no dispersion. Against 10 measured activation energies of H₂'s reaction with dangling bonds and of the H's loss, with zero-point terms, HSE06 was 0.35 eV off on average (16% of their size). That missed our marks, but beat predicting no change between like cases. The others' mean misses were: HISS 0.36 eV (17%), r²SCAN 0.39 eV (18%). At the Si and Ge of a channel, its barriers counted from H₂ in the gas were on average 0.33 eV too low (21%), and its energies to free an H atom 0.48 eV too high (18%). Some of the measured barriers count from H₂ dissolved in the oxide, which could move that first error by 0.1 eV (6%) either way. Those are all in Si, SiGe, SiC or SiO₂, and no other material's, passivant's or step's energy was checked."], "members": [{"member": "at a depth of 2.5 Å (O149, which was bonded to four O)", "note": "In r²SCAN another route's start, with the reactants placed otherwise, lies 0.22 eV under this one's, so the barrier from there is that much higher.", "HSE06": -2.26, "HISS": -2.44, "r²SCAN": -2.32, "RPBE": -1.97}, {"member": "at a depth of 3.2 Å (O106, which was bonded to four O)", "note": "In HSE06 and r²SCAN the program warned that an end may lie above its minimum, which would make the barrier from it too low. In HSE06 and r²SCAN an atom over 5 Å away moves by over 0.4 Å between the ends, so the energies may include a change in the stack itself. In r²SCAN another route's start, with the reactants placed otherwise, lies 0.09 eV under this one's, so the barrier from there is that much higher.", "HSE06": -1.37, "HISS": -1.43, "r²SCAN": -1.41, "RPBE": -1.15}, {"member": "at a depth of 4.5 Å (O130, which was bonded to four O)", "note": "In HSE06 and r²SCAN an atom over 5 Å away moves by over 0.4 Å between the ends, so the energies may include a change in the stack itself. In r²SCAN another route's start, with the reactants placed otherwise, lies 0.06 eV under this one's, so the barrier from there is that much higher. In r²SCAN another route's end, with the products placed otherwise, lies 0.06 eV under this one's, so the barrier from there is that much higher.", "HSE06": -0.53, "HISS": -0.74, "r²SCAN": -0.67, "RPBE": -0.35}, {"member": "at a depth of 8.0 Å (O97, which was bonded to four O)", "note": "In HSE06 and r²SCAN an atom over 5 Å away moves by over 0.4 Å between the ends, so the energies may include a change in the stack itself.", "HSE06": -2.04, "HISS": -2.31, "r²SCAN": -2.09, "RPBE": -2.34}], "agreement": {"margin": 0.05, "all methods": {"on_each_member's_sign": {"agree": 4, "disagree": 0}, "on_each_pair's_order": {"agree": 5, "disagree": 1}}, "HISS against HSE06": {"on_each_member's_sign": {"agree": 4, "disagree": 0}, "on_each_pair's_order": {"agree": 6, "disagree": 0}, "mean_difference": -0.18, "mean_absolute_difference_as_percent_of_the_mean_size": 11.6, "mean_absolute_difference_in_changes_between_members_as_percent_of_their_mean_size": 11.3}, "r²SCAN against HSE06": {"on_each_member's_sign": {"agree": 4, "disagree": 0}, "on_each_pair's_order": {"agree": 6, "disagree": 0}, "mean_difference": -0.0725, "mean_absolute_difference_as_percent_of_the_mean_size": 4.7, "mean_absolute_difference_in_changes_between_members_as_percent_of_their_mean_size": 5.3}, "RPBE against HSE06": {"on_each_member's_sign": {"agree": 4, "disagree": 0}, "on_each_pair's_order": {"agree": 5, "disagree": 1}, "mean_difference": 0.0975, "mean_absolute_difference_as_percent_of_the_mean_size": 16.0, "mean_absolute_difference_in_changes_between_members_as_percent_of_their_mean_size": 30.9}}}, {"quantity": "the top's height over the separated reactants, with the site neutral, any molecule in the gas and any carrier at the band edge of monolayer MoS₂, in eV", "methods_and_checks": ["Plane-wave PAW DFT, with waves that fade out about a cutoff of 510 eV and end at 561, the one k-point (¼, ¼, ¼) and 0.01 eV of Gaussian smearing. A learned potential proposed each route, and r²SCAN and HSE06 each relaxed its ends and its elastic band, unless a member's note says otherwise. The other hybrids are single points on HSE06's path, and the other functionals on r²SCAN's. Each member has its own lowest route, so the partner atoms can differ, as well as what the series changes. A route has a start and an end. Each is this route's own local minimum, with the reactants or the products side by side, and their lowest form can lie well under it. A site alone was relaxed once from the clean stack's structure, with no search for lower forms. In this stack r²SCAN has rVV10 and HSE06 has D3(BJ), and the others have no dispersion. Against 10 measured activation energies of H₂'s reaction with dangling bonds and of the H's loss, with zero-point terms, HSE06 was 0.35 eV off on average (16% of their size). That missed our marks, but beat predicting no change between like cases. The others' mean misses were: HISS 0.36 eV (17%), r²SCAN 0.39 eV (18%). At the Si and Ge of a channel, its barriers counted from H₂ in the gas were on average 0.33 eV too low (21%), and its energies to free an H atom 0.48 eV too high (18%). Some of the measured barriers count from H₂ dissolved in the oxide, which could move that first error by 0.1 eV (6%) either way. Those are all in Si, SiGe, SiC or SiO₂, and no other material's, passivant's or step's energy was checked."], "members": [{"member": "at a depth of 2.5 Å (O149, which was bonded to four O)", "note": "In r²SCAN another route's start, with the reactants placed otherwise, lies 0.22 eV under this one's, so the barrier from there is that much higher.", "HSE06": 0.51, "HISS": 0.85, "r²SCAN": 0.44, "RPBE": 1.11}, {"member": "at a depth of 3.2 Å (O106, which was bonded to four O)", "note": "In HSE06 and r²SCAN the program warned that an end may lie above its minimum, which would make the barrier from it too low. In HSE06 and r²SCAN an atom over 5 Å away moves by over 0.4 Å between the ends, so the energies may include a change in the stack itself. In r²SCAN another route's start, with the reactants placed otherwise, lies 0.09 eV under this one's, so the barrier from there is that much higher.", "HSE06": 0.58, "HISS": 0.96, "r²SCAN": 0.49, "RPBE": 1.33}, {"member": "at a depth of 4.5 Å (O130, which was bonded to four O)", "note": "In HSE06 and r²SCAN an atom over 5 Å away moves by over 0.4 Å between the ends, so the energies may include a change in the stack itself. In r²SCAN another route's start, with the reactants placed otherwise, lies 0.06 eV under this one's, so the barrier from there is that much higher. In r²SCAN another route's end, with the products placed otherwise, lies 0.06 eV under this one's, so the barrier from there is that much higher.", "HSE06": 1.63, "HISS": 2.06, "r²SCAN": 1.44, "RPBE": 2.22}, {"member": "at a depth of 8.0 Å (O97, which was bonded to four O)", "note": "In HSE06 and r²SCAN an atom over 5 Å away moves by over 0.4 Å between the ends, so the energies may include a change in the stack itself.", "HSE06": 0.99, "HISS": 1.3, "r²SCAN": 0.85, "RPBE": 1.3}], "agreement": {"margin": 0.05, "all methods": {"on_each_member's_sign": {"agree": 4, "disagree": 0}, "on_each_pair's_order": {"agree": 4, "disagree": 0, "too_close_to_tell": 2}}, "HISS against HSE06": {"on_each_member's_sign": {"agree": 4, "disagree": 0}, "on_each_pair's_order": {"agree": 6, "disagree": 0}, "mean_difference": 0.365, "mean_absolute_difference_as_percent_of_the_mean_size": 39.4, "mean_absolute_difference_in_changes_between_members_as_percent_of_their_mean_size": 10.6}, "r²SCAN against HSE06": {"on_each_member's_sign": {"agree": 4, "disagree": 0}, "on_each_pair's_order": {"agree": 5, "disagree": 0, "too_close_to_tell": 1}, "mean_difference": -0.122, "mean_absolute_difference_as_percent_of_the_mean_size": 13.2, "mean_absolute_difference_in_changes_between_members_as_percent_of_their_mean_size": 10.9}, "RPBE against HSE06": {"on_each_member's_sign": {"agree": 4, "disagree": 0}, "on_each_pair's_order": {"agree": 5, "disagree": 0, "too_close_to_tell": 1}, "mean_difference": 0.563, "mean_absolute_difference_as_percent_of_the_mean_size": 60.6, "mean_absolute_difference_in_changes_between_members_as_percent_of_their_mean_size": 35.3}}}]}